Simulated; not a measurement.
{"formula": "Bi2Te3", "space_group": "R-3m", "property": "point defect", "of": {"defect": "Tm on Bi's site"}, "method": {"name": "r²SCAN+rVV10 supercell at one k-point, searched from several starting structures in PBEsol, corrected for its size, and set against HSE06's band edges, with the energies of the states that are stable or nearly so from a larger supercell of 95 atoms, with the 4f electrons of Tm held in the core, as many as Tm³⁺ has", "program": "VASP 6.6.1, with our DFT code for the band edges and the permittivity, and pydefect 0.10.1 for the correction", "known_error": "This sort of defect wasn't checked systematically, but donors' levels deeper than 0.1 eV were 0.4 eV from measured ones on average, and anion vacancies' 0.6 eV; any level at which the 4f shell of Tm gains or loses an electron is missing, and so is any charge that needs one; formation energies were 0.5 eV off for Schottky and Frenkel pairs, nearly all in halides, and a like calculation of neutral oxygen vacancies was 0.8 eV off; those tests had no larger supercell."}, "notes": ["Charges from +2 to −2 were calculated, in a supercell of 50 atoms whose images lie 11.6 Å apart. There, at one mean-value k-point, away from Γ, VASP relaxed 22 defect structures with PBEsol, and then, with r²SCAN+rVV10, the best at each charge that the defect held. A relaxation stops, often at its first step in the second functional, once it is predicted to gain under 4 meV more in the first or 8 meV in the second, and that gain is counted. One that runs out of steps may have up to 50 meV left. The size correction (after Kumagai and Oba) uses a static permittivity of 23 to 101 by axis.", "The 4f electrons of Tm are held in the core, so any band edge, level or trapping that they would bring is left out.", "An electron that might trap itself beside it wasn't sought. Only the nearest neighbours are listed, so longer bonds may be left out.", "The remaining notes are on the crystal's structure and ground state.", "The ground state's two gaps alone don't show whether spin–orbit coupling has inverted the bands.", "Without spin–orbit coupling, the gap in r²SCAN+rVV10 of a compound of Pb, Bi or Po can be far wider than the real one, as it is in PbTe and Bi₂Te₃.", "With spin–orbit coupling a gap in r²SCAN+rVV10 is usually too narrow, unless the bands are inverted, so it needn't be nearer the real one than the gap without."], "caution": "The crystal's structure or ground state is in some doubt; see the notes after the results.", "structure": {"cell": {"a": 4.393, "c": 31.468}, "sites": [["Bi", "6c", 0, 0, 0.3982], ["Te", "3a", 0, 0, 0], ["Te", "6c", 0, 0, 0.2141]], "relaxed_in": "r²SCAN+rVV10", "starting_structure": "a measured one from the Crystallography Open Database"}, "values": {"host_band_gap_eV": 0.85, "stable_charges": [0], "transition_levels": [], "formation_energy_with_fermi_level_at_valence_band_top_eV": {"+2": 0.99, "0": 0.06}, "formation_energy_with_fermi_level_in_mid_gap_eV": 0.06, "growth_for_these_energies": {"favours_the_defect": "most", "chemical_potentials_from_elements_at_0_K_eV": {"Tm": -3.41, "Bi": 0.0}, "in_equilibrium_with": ["solid Tm₂Te₃ from the Materials Project"]}}, "ground_state": {"method": "r²SCAN+rVV10", "program": "our DFT code", "energy_above_hull_meV_per_atom": 0, "magnetic_order": "none"}, "notes_on_the_results": {"notes": ["Aligned by the mean electrostatic potential, HSE06's valence-band top lies 0.15 eV below r²SCAN+rVV10's, and its conduction-band bottom 0.02 eV above r²SCAN+rVV10's, whose gap is 0.68 eV with the supercell's settings. These values leave out spin–orbit coupling, which narrows the ground state's gap by 0.63 eV. Unless it is said below, a deep level stays put while those edges move, so its depth changes by that edge's shift.", "With r²SCAN+rVV10, VASP also relaxed the states that are stable or nearly so in a larger supercell, of 95 atoms whose images lie 15.2 Å apart, and corrected them likewise. That changed their energies by −0.12 eV at 0. The results include those changes, while the structures and any other state's energy are the first cell's. Counting from the valence-band top, the first cell alone gave no level in the gap. A still larger cell might move the formation energy by up to as much again, either way.", "The defect is neutral at every Fermi level, with no level in the gap. No positive state was found to be stable in the gap (though the crossing (+2/0) lies only 0.47 eV inside the valence band).", "At a charge of 0, it has 6 Te at 3.04 to 3.08 Å, where Bi had 6 Te at 3.06 to 3.26 Å.", "The remaining notes are on the crystal's structure and ground state.", "Learned potentials relaxed some other structures of this formula and put them higher, and DFT didn't calculate them, so one may still be lower."]}, "run_times": {"this_property": ["Our DFT code, r²SCAN single point, 2 runs (5 atoms): 4 s (64 k-points) and 5 s (338 k-points) on 4 vCPUs (AMD EPYC).", "Our DFT code, r²SCAN single point with band energies, 3 runs (5 atoms): from 5 s (144 k-points, bands at 23 k-points) to 10 s (144 k-points, bands at 94 k-points) on 4 vCPUs (AMD EPYC), summing to 21 s.", "Our DFT code, HSE06 single point with band energies (5 atoms, 100 k-points, bands at 6 k-points): 66 s on 16 vCPUs (AMD EPYC).", "Our DFT code, r²SCAN DFPT Γ-point phonons, permittivity and Born charges with their ground state (5 atoms, 338 k-points, 3,136-point k-mesh for the density and further k-points of its own for the field's response): 84 s on 16 vCPUs (AMD EPYC).", "pydefect, finite-size charge corrections, 22 runs: 2 to 3 s each on 4 vCPUs, summing to 48 s.", "Its runs, timed or not, include those on the perfect crystal, and any on an element, but not those behind its hull of competing phases."]}}